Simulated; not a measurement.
{"formula": "C5H8N2", "space_group": "P2_1/c", "property": "band gap", "method": {"name": "HSE06, without phonons or spin–orbit coupling, but for the values that name the coupling", "program": "dft", "known_error": "In our tests on crystals of molecules or rare-gas atoms, HSE06's gap was 2 to 4.6 eV narrower than our G₀W₀'s and 3.8 narrower than one measured band gap, though 0.3 above one edge of absorption."}, "notes": ["HSE06's band edges were sought on its k-mesh, at points where the ground state's bands lie at or near their edges, and where its own levels pointed to a narrower gap. So a place that symmetry doesn't fix is usually taken from those bands, and is only rough.", "Coordinates of k are in the reciprocal axes of the conventional cell."], "structure": {"cell": {"a": 8.054, "b": 7.15, "c": 11.16, "beta": 127.04}, "sites": [["C", "4e", 0.1232, 0.1676, 0.1893], ["C", "4e", 0.1637, 0.2224, 0.0915], ["C", "4e", 0.2479, 0.0535, 0.7554], ["C", "4e", 0.3081, 0.519, 0.0642], ["C", "4e", 0.3245, 0.6295, 0.3327], ["H", "4e", 0.0586, 0.0372, 0.1928], ["H", "4e", 0.1453, 0.158, -0.0034], ["H", "4e", 0.2032, 0.6384, 0.0107], ["H", "4e", 0.223, 0.7441, 0.2603], ["H", "4e", 0.3018, 0.0633, 0.4796], ["H", "4e", 0.3289, 0.6275, 0.4321], ["H", "4e", 0.4811, 0.6589, 0.3679], ["H", "4e", 0.4668, 0.5688, 0.1476], ["N", "4e", 0.1757, 0.1922, 0.7908], ["N", "4e", 0.2437, 0.0996, 0.6353]], "relaxed_in": "r²SCAN+rVV10", "starting_structure": "a measured one from the Crystallography Open Database"}, "values": {"band_gap_eV": 5.68, "gap_type": "indirect", "valence_top_at": "zone-boundary point k = (0.5, 0, 0)", "conduction_bottom_at": "zone-boundary point k = (0, 0.5, 0.5)", "least_direct_gap_eV": 5.77, "least_direct_gap_at": "near k = (0.12, 0.03, 0.32)", "band_gap_with_spin_orbit_eV": 5.68}, "ground_state": {"method": "r²SCAN+rVV10", "program": "dft", "energy_above_hull_meV_per_atom": 145, "band_gap_eV": 4.81, "magnetic_order": "none"}, "notes_on_the_results": {"notes": ["Spin–orbit coupling doesn't change the gap in r²SCAN on this structure, and so is taken not to change HSE06's.", "The remaining notes are on the crystal's structure and ground state.", "Its volume ends 6% smaller than in the measured structure from which it began. The calculation leaves out thermal and zero-point expansion."]}, "run_times": {"this_property": ["HSE06 single point with band energies (60 atoms, 12 k-points, bands at 7 k-points): 34 s on 16 vCPUs (AMD EPYC).", "r²SCAN single point, 2 runs (60 atoms): 7 s (24 k-points) and 13 s (80 k-points) on 16 vCPUs (AMD EPYC).", "r²SCAN single point with band energies, 3 runs (60 atoms, 24 k-points): from 11 s (bands at 34 k-points) to 19 s (bands at 70 k-points) on 16 vCPUs (AMD EPYC), summing to 46 s.", "r²SCAN+SOC single point with band energies (60 atoms, 24 k-points, with a search for the band edges over many further k-points): 20 s on 16 vCPUs (AMD EPYC).", "Together these used 32 vCPU-minutes.", "Of these, the runs added for a study of the band edges with spin–orbit coupling (methods run: r²SCAN, r²SCAN+SOC) used 23 vCPU-minutes.", "A calculation may also rest on runs that weren't added for it."]}}